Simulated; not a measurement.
{"formula": "WMo3", "space_group": "Cmcm", "property": "Bader charges", "method": {"name": "r²SCAN, with Bader's analysis of the density", "program": "our DFT code", "known_error": "In our tests on over 100 crystals, our DFT code's and VASP's mean charges of an element differed by 0.01 e in the median, and by about 0.3 e at most, in perchlorates, where our DFT code's match a calculation with all the electrons."}, "notes": ["A Bader charge is not an oxidation state: in a salt it's usually smaller, and in an alloy it also counts how the atoms share the space.", "Our own script averages the atoms' charges, and gives any maximum of the density on a bond between two like atoms of a non-metal or metalloid to those atoms.", "Electrons between the atoms, as in an electride, count as an atom's unless the density has a maximum there.", "The values leave out spin–orbit coupling."], "structure": {"cell": {"a": 6.311, "b": 8.927, "c": 4.462}, "sites": [["W", "4c", 0, 0.1243, 0.25], ["Mo", "4c", 0, 0.6257, 0.25], ["Mo", "8g", 0.2496, 0.375, 0.25]], "relaxed_in": "r²SCAN", "starting_structure": "a calculated one from the Alexandria database"}, "values": {"mean_charges_e": {"W": -0.15, "Mo": 0.05}, "mean_basin_volumes_Å3": {"W": 16.8, "Mo": 15.3}}, "ground_state": {"method": "r²SCAN", "program": "our DFT code", "energy_above_hull_meV_per_atom": 3, "magnetic_order": "none"}, "run_times": {"this_property": ["Our DFT code, r²SCAN single point with Bader charges (8 atoms, 672 k-points): 39 s on 4 vCPUs (AMD EPYC)."]}}